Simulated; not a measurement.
{"material": "amorphous Zn₀.₉Ta₀.₁O₀.₇N₀.₃ on GaN", "family": "amorphous insulators on GaN and silicon carbide", "design": {"channel": "GaN", "host": "Zn", "guest": "Ta", "share": 0.1, "nitrogen": 0.3}, "what": "one cell of amorphous Zn₀.₉Ta₀.₁O₀.₇N₀.₃", "formula": "Ta7Zn63N21O49", "method": "Quenched from the melt with the learned potential PET-MAD, which also gave the vibrations, and relaxed with its cell in r²SCAN (our DFT code). The gap with vibrations is from one snapshot, so its difference from the gap at rest is noisy. A gap is at Γ. It passes over one filled level for every 20 anions, and up to as many empty ones that are spread over fewer than ten atoms. The optical permittivity is from r²SCAN in VASP.", "check_against_measurements": {"summary": "Barriers for holes were compared with 18 photoemission values from three groups, mostly of simple oxides on GaN. A change of insulator within one group's values was 0.63 eV off, against 1.03 eV for predicting no change, but among the metal oxides alone it was hardly better than predicting no change. Barriers for electrons failed the same check (1.6 eV off, no better than no change), and oxynitrides, the interface's own dipole and the other properties are unchecked.", "properties": {"barrier for holes": {"bar": "missed, with an error in a change of 0.63 eV, where 0.5 was allowed and predicting no change gives 1.03", "least_change_taken_as_resolved": "0.65 eV"}}, "failed": {"barrier for electrons": "an error in a change of 1.63 eV, against a bar of 0.50 and 1.60 for predicting no change"}}, "known_limit": "Against 12 measured cases on GaN and SiC, ten of this method's conduction edges were within about 0.8 eV, as often high as low. MgO's was about 3 eV too low, and that of an oxide of Al and Ti 1.5 eV too high. So a change in the barrier for electrons between insulators was no better than predicting none.", "caveats": ["By our own rule, a cell is partly crystallised if its cations' strongest Bragg peak is over half a perfect crystal's. Glassy ones have 0.15 to 0.4 of it, and some lie between.", "The hybrid's gaps of these glasses can miss those of real films by about 2 eV either way. Silica's is 9.9 eV against a measured 8.9 (Afanas'ev and Stesmans, 2000), and MgO's barriers on GaN are 2.3 eV for holes and 0.1 for electrons, against a measured 1.2 and 2.8 (Supardan and colleagues, 2019)."], "quench_ps": 15.6, "partly_crystallised": false, "density_g_cm3": 5.541, "optical_permittivity_zz": 4.652, "gap_ev": {"r2scan": 1.311, "hse06": 2.307, "dielectric_dependent_pbe0": 2.737, "dielectric_dependent_pbe0_with_vibrations": 2.493}, "cations": {"Ta": {"anions_around": 4.571, "median_bond_angstrom": 1.939}, "Zn": {"anions_around": 3.683, "median_bond_angstrom": 1.978}}, "largest_force_left_ev_angstrom": 0.054, "structure_from_learned_potential": {"lattice_angstrom": [[12.48, 0.0, 0.0], [0.0, 12.48, 0.0], [0.0, 0.0, 12.48]], "sites_fractional": [["O", 0.0419, 0.9873, 0.5485], ["Zn", 0.3999, 0.091, 0.2269], ["O", 0.0204, 0.2146, 0.5993], ["O", 0.0199, 0.8013, 0.6648], ["O", 0.318, 0.3666, 0.4407], ["Zn", 0.0201, 0.6816, 0.2484], ["Zn", 0.6287, 0.2211, 0.621], ["Zn", 0.333, 0.0661, 0.4617], ["Zn", 0.9561, 0.5205, 0.7759], ["O", 0.6662, 0.2865, 0.0708], ["Zn", 0.0194, 0.8358, 0.5044], ["Zn", 0.8828, 0.5133, 0.3742], ["O", 0.4339, 0.4013, 0.2252], ["Zn", 0.1452, 0.1082, 0.5786], ["Zn", 0.2128, 0.002, 0.8107], ["N", 0.5422, 0.5166, 0.0159], ["N", 0.8551, 0.6059, 0.7087], ["O", 0.837, 0.3981, 0.461], ["Ta", 0.6834, 0.8266, 0.179], ["O", 0.5974, 0.0698, 0.9985], ["Zn", 0.804, 0.1508, 0.3109], ["Ta", 0.4053, 0.1035, 0.7022], ["Zn", 0.0755, 0.6374, 0.9702], ["Zn", 0.9803, 0.9557, 0.6922], ["O", 0.8733, 0.7916, 0.8938], ["N", 0.9856, 0.536, 0.2726], ["Zn", 0.5737, 0.3187, 0.2078], ["O", 0.8627, 0.856, 0.4412], ["O", 0.1637, 0.7642, 0.9337], ["Zn", 0.7758, 0.9556, 0.5226], ["Zn", 0.4441, 0.163, 0.9951], ["Zn", 0.946, 0.5037, 0.1297], ["O", 0.2076, 0.991, 0.9644], ["O", 0.9287, 0.3659, 0.7699], ["O", 0.8352, 0.831, 0.1855], ["Zn", 0.2042, 0.262, 0.3628], ["O", 0.394, 0.8626, 0.9546], ["O", 0.279, 0.8632, 0.7561], ["Zn", 0.0666, 0.2973, 0.7217], ["O", 0.9888, 0.6669, 0.0927], ["O", 0.499, 0.1762, 0.1451], ["Zn", 0.5648, 0.965, 0.5688], ["N", 0.0583, 0.1464, 0.0779], ["Zn", 0.007, 0.3731, 0.924], ["Zn", 0.5142, 0.5584, 0.545], ["O", 0.6498, 0.7737, 0.0418], ["Zn", 0.9353, 0.8763, 0.3057], ["Zn", 0.6526, 0.5833, 0.3358], ["N", 0.4361, 0.4766, 0.6523], ["Ta", 0.3027, 0.771, 0.8708], ["Zn", 0.9028, 0.7862, 0.0439], ["N", 0.2793, 0.0201, 0.1806], ["O", 0.6426, 0.6957, 0.8237], ["O", 0.3133, 0.4246, 0.8609], ["O", 0.2422, 0.6562, 0.7536], ["N", 0.4046, 0.2419, 0.6536], ["Zn", 0.5802, 0.1676, 0.4151], ["O", 0.446, 0.6522, 0.1969], ["Zn", 0.059, 0.1271, 0.913], ["O", 0.6415, 0.5852, 0.6256], ["Zn", 0.6312, 0.4007, 0.9677], ["N", 0.5891, 0.2985, 0.4979], ["Ta", 0.3765, 0.8358, 0.5401], ["O", 0.6413, 0.9296, 0.8262], ["Zn", 0.3108, 0.3611, 0.1401], ["Zn", 0.2368, 0.3017, 0.9134], ["Zn", 0.0782, 0.8982, 0.9403], ["Zn", 0.2149, 0.1132, 0.0726], ["N", 0.9376, 0.3682, 0.0656], ["O", 0.1835, 0.4059, 0.6778], ["Zn", 0.1204, 0.4696, 0.3053], ["N", 0.1037, 0.261, 0.8659], ["N", 0.6224, 0.9688, 0.2057], ["Zn", 0.7084, 0.0414, 0.7487], ["Zn", 0.9141, 0.7359, 0.7566], ["Zn", 0.5603, 0.4448, 0.73], ["O", 0.3126, 0.2424, 0.0339], ["N", 0.2414, 0.5829, 0.3132], ["Zn", 0.1738, 0.0258, 0.2887], ["Zn", 0.3744, 0.482, 0.352], ["O", 0.8345, 0.0031, 0.6577], ["Zn", 0.7843, 0.3315, 0.7693], ["N", 0.6448, 0.7389, 0.2964], ["Zn", 0.5159, 0.9619, 0.9066], ["O", 0.5684, 0.0849, 0.6773], ["Zn", 0.1977, 0.4008, 0.5322], ["Zn", 0.0159, 0.072, 0.4206], ["Zn", 0.5691, 0.6549, 0.9541], ["Zn", 0.0583, 0.295, 0.1301], ["Zn", 0.959, 0.3045, 0.4757], ["N", 0.2311, 0.7874, 0.5218], ["O", 0.2839, 0.5195, 0.0758], ["O", 0.9745, 0.9279, 0.0491], ["N", 0.4018, 0.9864, 0.5826], ["Zn", 0.6098, 0.7371, 0.6739], ["O", 0.4537, 0.0909, 0.3676], ["O", 0.6553, 0.4447, 0.2734], ["O", 0.4215, 0.0899, 0.8579], ["N", 0.8141, 0.1215, 0.1472], ["O", 0.653, 0.0265, 0.4502], ["N", 0.0619, 0.5185, 0.8843], ["Ta", 0.2992, 0.6311, 0.1767], ["Zn", 0.7229, 0.8172, 0.8856], ["O", 0.4521, 0.7338, 0.63], ["Zn", 0.7258, 0.5662, 0.7856], ["Zn", 0.4869, 0.7208, 0.3349], ["Zn", 0.792, 0.5814, 0.576], ["Zn", 0.3378, 0.3669, 0.716], ["Zn", 0.6924, 0.3724, 0.4148], ["O", 0.6579, 0.198, 0.2781], ["O", 0.2453, 0.0938, 0.6969], ["Zn", 0.5439, 0.9532, 0.3483], ["O", 0.8862, 0.1608, 0.4361], ["Zn", 0.4428, 0.3363, 0.5311], ["O", 0.7764, 0.6151, 0.4301], ["N", 0.192, 0.1187, 0.4205], ["O", 0.1773, 0.3365, 0.2212], ["N", 0.6747, 0.4208, 0.8214], ["Zn", 0.2004, 0.7059, 0.3997], ["O", 0.7574, 0.195, 0.7025], ["O", 0.0929, 0.3671, 0.4265], ["O", 0.6628, 0.8372, 0.5675], ["Zn", 0.8792, 0.1498, 0.613], ["O", 0.0589, 0.779, 0.3575], ["Zn", 0.3996, 0.5057, 0.9572], ["Ta", 0.6471, 0.1058, 0.1343], ["Ta", 0.9574, 0.05, 0.1361], ["O", 0.4064, 0.6558, 0.8766], ["Zn", 0.3868, 0.6107, 0.7131], ["O", 0.4957, 0.5741, 0.3982], ["Zn", 0.5301, 0.5158, 0.1667], ["Zn", 0.8183, 0.2808, 0.0886], ["N", 0.0105, 0.0112, 0.275], ["O", 0.046, 0.999, 0.8233], ["N", 0.4428, 0.8462, 0.4044], ["O", 0.2466, 0.7623, 0.137], ["Zn", 0.2909, 0.9034, 0.0801], ["Zn", 0.1868, 0.5131, 0.7986], ["Zn", 0.1701, 0.7598, 0.6612], ["Zn", 0.729, 0.7682, 0.4348]]}, "structure_after_r2scan": {"lattice_angstrom": [[12.181, -0.038, -0.139], [-0.038, 12.524, -0.104], [-0.139, -0.104, 12.7]], "sites_fractional": [["O", 0.0406, 0.9912, 0.5396], ["Zn", 0.3972, 0.0885, 0.2303], ["O", 0.0204, 0.2152, 0.6028], ["O", 0.0196, 0.8059, 0.6595], ["O", 0.3216, 0.3694, 0.4397], ["Zn", 0.007, 0.6743, 0.2505], ["Zn", 0.6247, 0.2157, 0.6338], ["Zn", 0.3336, 0.0657, 0.4631], ["Zn", 0.9617, 0.5224, 0.7834], ["O", 0.6581, 0.3001, 0.0746], ["Zn", 0.0399, 0.8386, 0.4968], ["Zn", 0.8715, 0.5069, 0.371], ["O", 0.4444, 0.4075, 0.2258], ["Zn", 0.1469, 0.1094, 0.5748], ["Zn", 0.2073, 0.0019, 0.8106], ["N", 0.5485, 0.5291, 0.0106], ["N", 0.8599, 0.6032, 0.7096], ["O", 0.845, 0.418, 0.4941], ["Ta", 0.6818, 0.8216, 0.1794], ["O", 0.5846, 0.0689, 0.0081], ["Zn", 0.8137, 0.1679, 0.2972], ["Ta", 0.4047, 0.0996, 0.7035], ["Zn", 0.0744, 0.6387, 0.9729], ["Zn", 0.981, 0.9575, 0.6788], ["O", 0.894, 0.7957, 0.892], ["N", 0.9745, 0.5282, 0.2691], ["Zn", 0.5918, 0.3295, 0.2175], ["O", 0.8677, 0.8561, 0.4403], ["O", 0.1528, 0.7677, 0.9227], ["Zn", 0.7804, 0.9544, 0.5198], ["Zn", 0.4487, 0.1626, 0.9979], ["Zn", 0.9377, 0.5015, 0.1245], ["O", 0.1932, 0.9944, 0.9603], ["O", 0.9321, 0.3667, 0.7697], ["O", 0.8359, 0.8312, 0.1879], ["Zn", 0.2052, 0.2653, 0.3658], ["O", 0.3885, 0.8648, 0.9542], ["O", 0.2781, 0.8635, 0.755], ["Zn", 0.072, 0.2961, 0.7264], ["O", 0.981, 0.6602, 0.0923], ["O", 0.4963, 0.1768, 0.1553], ["Zn", 0.5659, 0.9586, 0.5689], ["N", 0.0562, 0.1476, 0.0794], ["Zn", 0.0108, 0.3686, 0.9238], ["Zn", 0.5106, 0.56, 0.5406], ["O", 0.656, 0.7754, 0.0391], ["Zn", 0.9366, 0.8816, 0.3082], ["Zn", 0.6548, 0.5763, 0.3313], ["N", 0.4303, 0.478, 0.645], ["Ta", 0.2966, 0.7721, 0.8678], ["Zn", 0.9033, 0.7848, 0.0492], ["N", 0.2747, 0.0154, 0.1781], ["O", 0.6492, 0.7022, 0.8189], ["O", 0.3194, 0.4218, 0.8581], ["O", 0.2388, 0.6548, 0.7511], ["N", 0.4096, 0.238, 0.656], ["Zn", 0.5883, 0.1628, 0.4185], ["O", 0.4377, 0.6595, 0.1932], ["Zn", 0.0614, 0.1215, 0.9173], ["O", 0.6427, 0.5754, 0.6267], ["Zn", 0.6323, 0.4061, 0.9673], ["N", 0.5944, 0.289, 0.5081], ["Ta", 0.3707, 0.8333, 0.5363], ["O", 0.6511, 0.9362, 0.8411], ["Zn", 0.3162, 0.3563, 0.1437], ["Zn", 0.2427, 0.3018, 0.9138], ["Zn", 0.0463, 0.8917, 0.9187], ["Zn", 0.2162, 0.113, 0.0724], ["N", 0.9353, 0.3664, 0.0587], ["O", 0.1837, 0.4046, 0.6777], ["Zn", 0.1154, 0.4675, 0.3053], ["N", 0.1064, 0.2543, 0.8676], ["N", 0.6192, 0.9627, 0.2104], ["Zn", 0.7112, 0.0408, 0.7551], ["Zn", 0.9203, 0.7352, 0.7496], ["Zn", 0.5607, 0.4512, 0.7231], ["O", 0.3166, 0.2413, 0.0351], ["N", 0.2391, 0.5822, 0.3077], ["Zn", 0.1711, 0.0291, 0.2867], ["Zn", 0.3729, 0.4832, 0.3496], ["O", 0.8317, 0.0101, 0.6543], ["Zn", 0.7838, 0.3375, 0.7782], ["N", 0.6466, 0.7301, 0.2918], ["Zn", 0.515, 0.96, 0.9095], ["O", 0.5689, 0.0746, 0.6792], ["Zn", 0.2039, 0.4061, 0.5348], ["Zn", 0.0119, 0.0826, 0.4183], ["Zn", 0.5715, 0.6648, 0.9461], ["Zn", 0.0578, 0.2968, 0.1289], ["Zn", 0.9619, 0.313, 0.4876], ["N", 0.2166, 0.7884, 0.5184], ["O", 0.2888, 0.5136, 0.0761], ["O", 0.9684, 0.9295, 0.0474], ["N", 0.3983, 0.9817, 0.5815], ["Zn", 0.6184, 0.7298, 0.6666], ["O", 0.4534, 0.0894, 0.3701], ["O", 0.6889, 0.4313, 0.3014], ["O", 0.4209, 0.0882, 0.855], ["N", 0.8085, 0.1246, 0.1418], ["O", 0.6514, 0.02, 0.4528], ["N", 0.07, 0.514, 0.8925], ["Ta", 0.2894, 0.6307, 0.1711], ["Zn", 0.7365, 0.82, 0.8829], ["O", 0.4498, 0.7303, 0.6216], ["Zn", 0.7297, 0.5682, 0.7861], ["Zn", 0.4876, 0.7201, 0.3338], ["Zn", 0.7997, 0.5572, 0.5766], ["Zn", 0.3422, 0.3639, 0.7157], ["Zn", 0.7012, 0.3704, 0.4425], ["O", 0.6578, 0.1942, 0.2809], ["O", 0.2426, 0.0895, 0.6961], ["Zn", 0.5396, 0.9505, 0.3509], ["O", 0.8927, 0.1841, 0.4208], ["Zn", 0.4453, 0.3322, 0.5328], ["O", 0.7753, 0.6134, 0.4369], ["N", 0.1916, 0.122, 0.4195], ["O", 0.1803, 0.3357, 0.224], ["N", 0.6709, 0.4268, 0.8234], ["Zn", 0.1994, 0.7037, 0.3938], ["O", 0.7561, 0.1953, 0.7216], ["O", 0.0952, 0.3727, 0.4289], ["O", 0.6655, 0.8321, 0.5654], ["Zn", 0.8834, 0.1576, 0.6403], ["O", 0.0602, 0.7799, 0.3448], ["Zn", 0.4027, 0.5106, 0.951], ["Ta", 0.6386, 0.1004, 0.1453], ["Ta", 0.9542, 0.0509, 0.1342], ["O", 0.4069, 0.66, 0.8728], ["Zn", 0.3872, 0.6117, 0.7112], ["O", 0.4979, 0.5745, 0.3952], ["Zn", 0.5117, 0.5229, 0.1509], ["Zn", 0.8129, 0.2796, 0.0834], ["N", 0.0055, 0.0174, 0.274], ["O", 0.0357, 0.0028, 0.8144], ["N", 0.4345, 0.8427, 0.4029], ["O", 0.2328, 0.7561, 0.122], ["Zn", 0.2741, 0.9016, 0.0732], ["Zn", 0.1895, 0.5111, 0.799], ["Zn", 0.1698, 0.7584, 0.6608], ["Zn", 0.7354, 0.7625, 0.4344]]}, "run_times": ["r²SCAN and HSE06 on the channel's crystal in our DFT code (4 atoms): 11 s on 16 vCPUs (Intel Xeon).", "melt, quench and vibrations of the glass with PET-MAD, 6 runs (140 atoms): 3,930 to 4,071 s each on 4 vCPUs (AMD EPYC).", "r²SCAN relaxation of the glass in our DFT code, 6 runs (140 atoms): 336 to 2,081 s each on 16 vCPUs (AMD EPYC, Intel Xeon).", "levels of the glass in our DFT code, once with HSE06 and twice with dielectric-dependent PBE0, 6 runs (140 atoms): 704 to 1,153 s each on 16 vCPUs (AMD EPYC).", "melt and quench of the insulator on the channel with PET-MAD, 10 runs (316 atoms): 930 to 1,971 s each on 16 vCPUs (AMD EPYC, Intel Xeon).", "r²SCAN relaxation of the stack in our DFT code, 10 runs (406 atoms): 478 to 844 s each on 16 vCPUs (AMD EPYC, Intel Xeon)."]}